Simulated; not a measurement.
{"material": "amorphous SiO₂/largely crystalline HfO₂ with an oxide layer of 50% Ba and 50% Sr", "family": "dipole layers between amorphous silica and largely crystalline hafnia", "design": {"dopant": "Ba", "codopant": "Sr", "share": 50}, "added_cations_1e14_per_cm2": {"Ba": 3.63, "Sr": 3.63}, "method": "Learned potentials made this structure. NEP89 quenched the two films, and PET-MAD relaxed them, and then, with every mass set to 25 u, melted the middle of the stack at 5000 K, held it at 3200 K for 4.5 ps, cooled it to 1400 K in 9 ps and then to 100 K, and relaxed it. r²SCAN at 500 eV (PAW, Γ point, dipole correction) then relaxed it for up to 12 steps, towards 0.12 eV/Å. Atoms tagged 0 stayed where the potentials put them, and those tagged 2 moved as one body. The undoped stacks' and crystalline oxides' values were calculated beforehand in the DFT code, with the same PAW files. A threshold shift is the vacuum step of a blank, which is the same stack with a layer of HfO₂, less this stack's.", "check_against_measurements": "This method missed its check: for six elements, differences between mean shifts were 0.32 V off, where 0.25 was allowed and predicting no change gives 0.44. That supports a large change's direction, and not its size. The other quantities are unchecked. No measured shift was compared for Ba. Measured with Sr alone, in other stacks: the most negative of five caps of unknown dose (Kirsch et al., Applied Physics Letters, 2008), whose shifts were 0.25 to 0.6 V in size (Sivasubramani et al., VLSI Symposium 2007).", "limits": "There is no silicon channel, gate metal or fixed charge, and the layer was put at the interface by hand. The potentials have no explicit long-range electrostatics. PET-MAD's energies favour large dipoles more than r²SCAN's do, so it probably exaggerates differences between layers. The slab's free faces can set its gap. The melt's height is fixed by an assumed volume for each oxide, which the added thickness mostly repeats.", "note": "This is one small glass. Its step scatters from glass to glass by 0.6 to 1.2 V, depending on the layer, so only the mean of many is a prediction. A state's shares are as the DFT code divides it among the atoms, and another division would give other shares.", "zero_of_the_shifts": "The blank only adds HfO₂ to HfO₂, which should shift nothing, yet its vacuum step lies 0.26 ± 0.05 V from that of the stack with no layer, for an unknown cause. So the zero of these shifts is unsure by about that much, and those from the blank were mostly more negative than the measured ones.", "threshold_shift_of_all_cells_V": {"mean": -1.174, "standard_error": 0.09, "cells": 127, "mean_from_the_stack_with_no_layer": -0.912}, "r2SCAN": {"vacuum_step_hafnia_less_silica_eV": -1.385, "slab_gap_eV": 3.755, "highest_filled_state_shares": {"O": 0.94, "Si": 0.04, "Hf": 0.0, "Sr": 0.0, "Ba": 0.01}, "lowest_empty_state_shares": {"O": 0.39, "Si": 0.0, "Hf": 0.61, "Sr": 0.0, "Ba": 0.0}, "threshold_shift_V": 0.435, "largest_force_left_eV_per_angstrom": 0.088, "dopants": {"Ba": {"effective_coordination_number": 5.49, "oxygen_bond_angstrom": 2.694, "share_of_its_oxygens_on_Si": 0.64, "share_of_its_oxygens_on_Hf": 0.5}, "Sr": {"effective_coordination_number": 5.42, "oxygen_bond_angstrom": 2.532, "share_of_its_oxygens_on_Si": 0.52, "share_of_its_oxygens_on_Hf": 0.57}}, "Si_O_Si_bridges": 41, "oxygens_on_one_Si": 14, "O_O_bonds": 0}, "structure_from_the_learned_potentials": {"cell_angstrom": [10.5, 10.5, 29.0], "elements": "O O O O Si O O Si O O O Si O O Si O O Si O O O O O O O O O O Si O Si O Si O O Si O Si O O O O Si O Si O O Si O O Si Si Si O O Si O O O O O Si Si O Si Si O Si Si Si O O O O O O O O O O Hf Hf Hf Hf Hf O Hf O O Hf Hf O O O O O O O O Hf O O O Hf Hf O Hf O O Hf Hf O Hf O O Hf O O O O O O Hf O O Hf Hf Hf O O Hf Hf Hf O Hf O O O O O O O O O O Sr O O Sr Ba O Sr O O Ba Ba Sr O Ba O", "tags": "0100001010110000100011001011011001110111011010101010100011111110001101102121212122212111221212222211221212211112222121111221121121112222111112211111111111111111", "positions_angstrom": [[1.927, 1.31, 7.578], [5.189, 7.744, 11.531], [3.949, 4.829, 5.806], [0.362, 1.265, 5.457], [1.901, 1.433, 5.945], [4.692, 8.739, 5.322], [7.276, 9.161, 12.03], [2.369, 4.428, 5.936], [9.426, 3.798, 11.526], [0.579, 6.617, 7.38], [2.282, 3.539, 16.598], [6.885, 7.636, 11.429], [9.398, 4.539, 7.157], [5.057, 4.369, 8.007], [8.849, 8.543, 6.002], [2.846, 0.21, 5.43], [9.121, 0.521, 12.543], [0.757, 1.27, 8.694], [10.086, 7.746, 5.281], [2.122, 8.178, 5.801], [0.393, 2.093, 13.94], [2.76, 8.594, 14.045], [7.41, 8.107, 5.369], [7.438, 3.297, 8.383], [5.277, 2.442, 9.717], [5.612, 6.641, 6.616], [4.838, 7.711, 9.078], [3.431, 5.925, 10.601], [5.364, 5.053, 6.576], [1.983, 6.184, 15.999], [2.633, 5.308, 11.877], [6.166, 9.104, 7.44], [8.04, 3.655, 6.906], [1.51, 4.198, 11.436], [0.057, 5.053, 9.481], [8.926, 8.459, 9.232], [9.86, 1.13, 7.889], [9.518, 1.237, 13.97], [4.508, 1.065, 11.895], [0.625, 2.484, 9.747], [2.357, 2.89, 5.383], [8.696, 9.957, 9.954], [1.475, 8.087, 13.248], [6.804, 4.389, 6.095], [0.158, 3.819, 10.55], [1.598, 4.3, 7.392], [2.709, 8.408, 10.301], [5.981, 8.136, 6.133], [7.012, 1.126, 11.154], [1.528, 5.65, 5.182], [5.442, 1.12, 10.603], [9.491, 1.085, 6.302], [6.057, 3.791, 9.156], [8.904, 10.156, 5.85], [3.611, 9.394, 7.628], [0.962, 7.053, 5.863], [7.339, 6.531, 12.455], [10.463, 8.132, 9.767], [7.756, 7.584, 10.001], [1.132, 10.488, 9.666], [6.341, 4.777, 10.339], [8.095, 10.438, 11.401], [4.004, 7.414, 10.405], [8.875, 8.168, 7.576], [4.966, 9.235, 8.519], [0.256, 5.11, 7.895], [3.583, 4.49, 12.861], [2.176, 5.086, 17.155], [3.306, 9.262, 6.029], [1.201, 9.038, 10.394], [5.238, 10.31, 9.656], [8.444, 2.309, 6.082], [2.512, 6.498, 23.756], [7.819, 3.553, 19.456], [2.508, 1.249, 23.759], [4.9, 8.07, 15.976], [6.009, 8.938, 23.815], [5.893, 5.422, 20.098], [4.256, 1.288, 21.805], [7.752, 9.961, 18.125], [9.51, 5.127, 22.285], [4.26, 2.541, 23.389], [0.761, 7.79, 23.387], [7.983, 3.865, 15.838], [7.758, 7.791, 23.386], [9.566, 10.086, 20.215], [0.683, 6.565, 19.65], [8.357, 5.1, 17.529], [7.759, 1.291, 21.804], [0.76, 2.54, 23.388], [1.203, 1.884, 15.943], [2.51, 8.938, 23.818], [1.203, 0.547, 17.466], [0.761, 4.012, 21.999], [0.756, 1.289, 21.803], [2.51, 3.69, 23.816], [9.508, 6.495, 23.757], [7.757, 6.54, 21.802], [0.14, 7.797, 14.073], [0.632, 0.779, 19.397], [6.008, 6.497, 23.757], [9.51, 3.686, 23.81], [4.513, 10.46, 17.541], [2.512, 10.377, 22.29], [9.811, 3.529, 18.569], [6.009, 1.248, 23.759], [6.009, 5.127, 22.286], [9.189, 7.37, 19.45], [6.812, 7.511, 18.609], [7.769, 5.733, 19.35], [8.289, 0.692, 16.548], [7.759, 9.264, 21.999], [6.01, 10.377, 22.289], [9.51, 8.935, 23.81], [6.01, 3.689, 23.814], [7.181, 1.748, 19.323], [4.257, 6.538, 21.8], [2.429, 0.03, 20.11], [6.072, 4.02, 15.399], [0.79, 5.152, 18.088], [4.342, 8.406, 19.015], [4.259, 4.011, 22.0], [4.259, 7.789, 23.387], [5.192, 1.897, 19.182], [8.79, 5.125, 14.659], [7.76, 2.541, 23.388], [8.0, 8.909, 19.794], [4.327, 0.095, 19.53], [4.26, 9.262, 22.0], [2.497, 5.751, 20.206], [5.88, 8.956, 17.328], [4.241, 6.463, 19.549], [9.511, 10.376, 22.287], [0.763, 9.263, 22.0], [2.51, 5.126, 22.287], [7.759, 4.013, 21.998], [6.256, 10.216, 20.183], [9.877, 2.955, 16.59], [6.857, 10.04, 15.804], [9.637, 5.073, 20.119], [3.645, 5.437, 17.863], [9.51, 1.244, 23.76], [0.759, 6.538, 21.802], [1.194, 7.92, 18.421], [1.018, 9.115, 12.009], [2.55, 2.18, 12.731], [8.203, 2.021, 14.612], [0.895, 2.686, 19.348], [2.526, 8.888, 16.651], [4.376, 5.906, 14.858], [9.201, 1.497, 18.612], [9.668, 6.033, 12.649], [2.887, 1.338, 15.096], [1.811, 6.577, 12.533], [6.9, 3.839, 12.454], [5.05, 9.76, 13.78], [4.635, 2.446, 16.757], [9.87, 0.263, 15.282], [9.922, 6.979, 16.285], [7.094, 2.131, 17.235]]}, "structure_after_r2SCAN": {"cell_angstrom": [10.5, 10.5, 29.0], "elements": "O O O O Si O O Si O O O Si O O Si O O Si O O O O O O O O O O Si O Si O Si O O Si O Si O O O O Si O Si O O Si O O Si Si Si O O Si O O O O O Si Si O Si Si O Si Si Si O O O O O O O O O O Hf Hf Hf Hf Hf O Hf O O Hf Hf O O O O O O O O Hf O O O Hf Hf O Hf O O Hf Hf O Hf O O Hf O O O O O O Hf O O Hf Hf Hf O O Hf Hf Hf O Hf O O O O O O O O O O Sr O O Sr Ba O Sr O O Ba Ba Sr O Ba O", "tags": "0100001010110000100011001011011001110111011010101010100011111110001101102121212122212111221212222211221212211112222121111221121121112222111112211111111111111111", "positions_angstrom": [[1.927, 1.31, 7.578], [5.137, 7.675, 11.5], [3.949, 4.829, 5.806], [0.362, 1.265, 5.457], [1.901, 1.433, 5.945], [4.692, 8.739, 5.322], [7.199, 9.142, 11.937], [2.369, 4.428, 5.936], [9.386, 3.748, 11.472], [0.579, 6.617, 7.38], [2.322, 3.351, 16.399], [6.837, 7.583, 11.405], [9.398, 4.539, 7.157], [5.057, 4.369, 8.007], [8.849, 8.543, 6.002], [2.846, 0.21, 5.43], [9.174, 0.385, 12.402], [0.757, 1.27, 8.694], [10.086, 7.746, 5.281], [2.122, 8.178, 5.801], [0.448, 1.967, 13.772], [2.761, 8.508, 14.017], [7.41, 8.107, 5.369], [7.438, 3.297, 8.383], [5.303, 2.496, 9.765], [5.612, 6.641, 6.616], [4.862, 7.708, 9.057], [3.396, 5.873, 10.47], [5.364, 5.053, 6.576], [2.015, 6.007, 15.816], [2.638, 5.275, 11.781], [6.166, 9.104, 7.44], [8.04, 3.655, 6.906], [1.472, 4.188, 11.416], [0.045, 5.047, 9.476], [8.911, 8.407, 9.221], [9.86, 1.13, 7.889], [9.582, 1.103, 13.813], [4.571, 1.05, 11.885], [0.648, 2.475, 9.743], [2.357, 2.89, 5.383], [8.644, 9.912, 9.861], [1.489, 8.023, 13.194], [6.804, 4.389, 6.095], [0.136, 3.798, 10.528], [1.598, 4.3, 7.392], [2.693, 8.37, 10.215], [5.981, 8.136, 6.133], [7.053, 1.121, 11.084], [1.528, 5.65, 5.182], [5.475, 1.129, 10.579], [9.491, 1.085, 6.302], [6.074, 3.829, 9.154], [8.904, 10.156, 5.85], [3.611, 9.394, 7.628], [0.962, 7.053, 5.863], [7.284, 6.529, 12.488], [10.444, 8.105, 9.783], [7.77, 7.511, 10.009], [1.118, 10.471, 9.649], [6.371, 4.857, 10.297], [8.072, 10.38, 11.313], [3.98, 7.368, 10.342], [8.875, 8.168, 7.576], [4.966, 9.235, 8.519], [0.256, 5.11, 7.895], [3.616, 4.435, 12.717], [2.214, 4.892, 16.949], [3.306, 9.262, 6.029], [1.198, 9.015, 10.367], [5.231, 10.336, 9.626], [8.444, 2.309, 6.082], [2.558, 6.251, 23.565], [7.883, 3.316, 19.274], [2.554, 1.002, 23.568], [4.98, 7.893, 15.824], [6.056, 8.691, 23.624], [5.932, 5.186, 19.9], [4.303, 1.041, 21.614], [7.844, 9.742, 17.953], [9.557, 4.88, 22.094], [4.306, 2.295, 23.198], [0.807, 7.543, 23.195], [8.038, 3.679, 15.666], [7.805, 7.544, 23.195], [9.615, 9.856, 20.027], [0.734, 6.318, 19.471], [8.402, 4.879, 17.356], [7.805, 1.044, 21.613], [0.806, 2.293, 23.196], [1.264, 1.68, 15.748], [2.557, 8.692, 23.627], [1.284, 0.338, 17.281], [0.808, 3.765, 21.807], [0.802, 1.043, 21.612], [2.556, 3.443, 23.625], [9.555, 6.248, 23.566], [7.803, 6.294, 21.611], [0.14, 7.704, 13.98], [0.688, 0.547, 19.2], [6.054, 6.25, 23.566], [9.556, 3.439, 23.619], [4.578, 10.258, 17.368], [2.558, 10.13, 22.099], [9.876, 3.3, 18.39], [6.056, 1.002, 23.568], [6.056, 4.88, 22.095], [9.238, 7.124, 19.264], [6.864, 7.29, 18.426], [7.817, 5.498, 19.171], [8.366, 0.501, 16.388], [7.806, 9.017, 21.808], [6.056, 10.13, 22.098], [9.557, 8.688, 23.619], [6.057, 3.442, 23.622], [7.244, 1.514, 19.143], [4.304, 6.292, 21.609], [2.477, -0.2, 19.926], [6.121, 3.818, 15.226], [0.84, 4.934, 17.898], [4.393, 8.188, 18.848], [4.306, 3.765, 21.808], [4.306, 7.542, 23.196], [5.263, 1.674, 19.031], [8.808, 4.963, 14.496], [7.806, 2.295, 23.196], [8.062, 8.673, 19.61], [4.378, -0.136, 19.358], [4.306, 9.015, 21.809], [2.555, 5.512, 20.018], [5.96, 8.765, 17.168], [4.29, 6.234, 19.36], [9.558, 10.13, 22.096], [0.81, 9.016, 21.809], [2.556, 4.88, 22.095], [7.806, 3.766, 21.807], [6.308, 9.961, 19.99], [9.935, 2.756, 16.412], [6.948, 9.834, 15.645], [9.689, 4.836, 19.938], [3.683, 5.242, 17.661], [9.556, 0.998, 23.568], [0.805, 6.291, 21.611], [1.229, 7.703, 18.278], [1.078, 9.101, 11.984], [2.581, 2.141, 12.581], [8.258, 1.857, 14.453], [0.946, 2.453, 19.186], [2.599, 8.66, 16.548], [4.463, 5.752, 14.722], [9.271, 1.27, 18.412], [9.626, 6.027, 12.513], [2.965, 1.189, 14.905], [1.851, 6.552, 12.438], [6.878, 3.779, 12.39], [5.009, 9.723, 13.745], [4.681, 2.279, 16.622], [9.96, 0.127, 15.11], [9.935, 6.793, 16.163], [7.148, 1.916, 17.062]]}, "run_times": ["melt and quench of 2 cells with the learned potential PET-MAD, 64 runs (160 atoms): 2,020 to 5,320 s each on 4 vCPUs (AMD EPYC, Intel Xeon).", "r²SCAN relaxation, 127 runs (160 atoms): 115 to 1,219 s each on 16 vCPUs (AMD EPYC, Intel Xeon).", "HSE06 single point, 4 runs (160 atoms): 393 to 486 s each on 16 vCPUs (AMD EPYC)."]}